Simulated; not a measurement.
{"formula": "YTiO3", "space_group": "Pnma", "property": "the optical frequencies, with the atoms that move in each", "method": {"name": "lattice dynamics at Γ, starting from the crystal as relaxed in r²SCAN+D3", "program": "our DFT code", "run_in": "r²SCAN+D3", "as_run": ["Our DFT code calculated the vibrations at Γ from displacements in r²SCAN+D3, for the relaxed crystal, in its magnetic order."], "in_general": "The harmonic frequencies at the zone centre of the primitive cell are calculated in the ground state's own method and magnetic order, for a metal or an insulator. They leave out the longitudinal shift, anharmonicity and the rest of the zone, so they can't show that a crystal is stable. Against 15 or more crystals' measurements, r²SCAN's and HSE06's highest frequency was typically 2 or 3% off, more if soft. Our DFT code gives the force constants, or VASP the forces on displaced atoms, from which our own scripts take them. The scripts impose the crystal's symmetry and the acoustic sum rule, and find the modes."}, "notes": ["Our DFT code calculated the vibrations at Γ from displacements in r²SCAN+D3, for the relaxed crystal, in its magnetic order."], "structure": {"cell": {"a": 5.696, "b": 7.567, "c": 5.285}, "sites": [["Y", "4c", 0.0755, 0.25, 0.4758], ["Ti", "4a", 0, 0, 0], ["O", "4c", 0.4569, 0.25, 0.6227], ["O", "8d", 0.1926, 0.5571, 0.6898]], "relaxed_in": "r²SCAN+D3", "starting_structure": "a measured one from the Crystallography Open Database"}, "values": {"lowest_optical_vibration_at_Γ_in_cm⁻¹": 109, "highest_vibration_at_Γ_without_the_longitudinal_shift_in_cm⁻¹": 617}, "notes_on_the_results": {"notes": ["Optical vibrations at Γ in cm⁻¹, each with the element that has the largest share of its kinetic energy: 109 (77% Y), 137 (74% Y), 141 (92% Y), 148 (91% Y), 152 (73% Y), 159 (94% Y), 170 (78% Y), 172 (88% Y), 178 (48% O), 183 (45% Ti), 199 (73% Ti), 208 (45% Y), 217 (96% Y), 228 (89% Ti), 238 (45% Y), 266 (67% Ti), 269 (84% O), 280 (85% O), 286 (62% O), 303 (89% O), 308 (72% Ti), 310 (97% O), 312 (96% O), 320 (98% O), 321 (84% Ti), 326 (66% O), 327 (98% O), 336 (93% O), 339 (68% Ti), 344 (68% O), 358 (48% Ti), 359 (51% O), 367 (54% Ti), 370 (82% O), 373 (54% Ti), 409 (75% O), 410 (98% O), 414 (97% O), 420 (74% Ti), 442 (85% O), 452 (99% O), 454 (100% O), 484 (99% O), 487 (89% O), 490 (98% O), 499 (89% O), 507 (97% O), 512 (100% O), 513 (87% O), 519 (100% O), 526 (92% O), 532 (95% O), 537 (90% O), 540 (100% O), 548 (78% O), 559 (100% O), 617 (97% O). In a polar crystal these are the transverse frequencies.", "Each element's frequency in cm⁻¹, if one of its atoms moved in every primitive cell, all in step, with the other atoms held, as a root mean square over sites and directions: Y 192, Ti 317 and O 421. The root mean square of all the frequencies at Γ, with the three acoustic ones as zero, is 366 cm⁻¹."]}, "run_times": {"this_calculation": ["Our DFT code, r²SCAN+D3 finite-difference Γ-point phonons with their ground state (20 atoms, 180 k-points, spin-polarised): 10 min on 16 vCPUs (Intel Xeon)."]}}